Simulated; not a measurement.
{"formula": "VRu2Ir", "space_group": "P1", "property": "Mössbauer parameters", "of": {"nucleus": "193Ir"}, "method": {"name": "r²SCAN", "program": "dft", "known_error": "These runs use's own PAW data, which differ from the ground state's."}, "notes": ["Spin–orbit coupling is left out, which can move the gradients at and beside Ir. In our tests it moved some heavy elements' by next to nothing, and Bi's in Bi₂Se₃ by over half."], "values": {"sites": {"Ir1": {"isomer_shift_mm_per_s": 1.33, "quadrupole_splitting_mm_per_s": 1.23, "Vzz_1e21_V_per_m2": 7.81, "asymmetry": 0.35, "Vzz_axis": "along a"}, "Ir2": {"isomer_shift_mm_per_s": 1.19, "quadrupole_splitting_mm_per_s": 0.68, "Vzz_1e21_V_per_m2": 4.16, "asymmetry": 0.6, "Vzz_axis": "at 68° to its shortest bond (to V)"}}, "mean_isomer_shift_mm_per_s": 1.26}, "structure": {"cell": {"a": 4.647, "b": 5.075, "c": 5.089, "alpha": 64.71, "beta": 89.89, "gamma": 89.85}, "sites": [["V", "1a", 0, 0, 0], ["V", "1a", 0.3463, 0.2647, 0.2656], ["Ru", "1a", 0.0117, 0.5094, 0.5032], ["Ru", "1a", 0.4985, 0.7584, 0.2608], ["Ru", "1a", 0.8539, 0.0089, 0.5052], ["Ru", "1a", 0.8545, 0.5055, 0.008], ["Ir", "1a", 0.3413, 0.7587, 0.7602], ["Ir", "1a", 0.4987, 0.2569, 0.7635]], "relaxed_in": "r²SCAN", "starting_structure": "a calculated one from the Alexandria database"}, "ground_state": {"method": "r²SCAN", "program": "dft", "energy_above_hull_meV_per_atom": 31, "magnetic_order": "none"}, "notes_on_the_results": {"notes": ["The parameters are for atoms at rest. Velocities are for the γ ray of 73 keV. The splitting has the sign of eQVzz, for the ground level's tabulated quadrupole moment Q of +751 mb (Stone, IAEA, INDC(NDS)-0833, 2021). A site's number counts its element's sites in the structure's order.", "By Löwdin's projections in the DFT code, Ir1's d orbitals hold 7.82 electrons, and dxy + dx²−y² − (dxz + dyz)/2 − dz² is +0.05, with z along the axis of Vzz; Ir2's d orbitals hold 7.87 electrons, and dxy + dx²−y² − (dxz + dyz)/2 − dz² is −0.01, with z along the axis of Vzz. These counts move charge from anions to cations, so they compare only between sites with like neighbours, and to about 0.03 electron. A positive imbalance makes Vzz more positive, but uneven p orbitals, which aren't counted, often outweigh it.", "The isomer shift is against Ir metal, from the density at the nucleus by a straight line that is fitted to the measured shifts of 7 sites. So few sites make the known error itself unsure, and five of them are complex ions, which we calculated in salts of our own choice.", "The remaining notes are on the crystal's structure and ground state.", "Another structure of this formula, one from OQMD in space group P1 too but with its atoms arranged differently, lies 25 meV per atom below the crystal."]}, "run_times": {"this_property": ["r²SCAN single point with electric field gradients (8 atoms, 3,744 k-points): 62 s on 16 vCPUs (AMD EPYC).", "r²SCAN single point with electric field gradients on a coarser k-mesh as a check (8 atoms, 1,820 k-points): 97 s on 16 vCPUs (Intel Xeon).", "r²SCAN single point (8 atoms, 810 k-points): 52 s on 16 vCPUs (Intel Xeon).", "Together these used 56 vCPU-minutes."]}}